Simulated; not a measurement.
{"step": "Si–O + H₂ → Si–H + H–O", "site": "one of the stack's own Si–O bonds", "place": "1.4 Å into the amorphous SiO₂ from interface 1, amorphous ZrO₂ under amorphous SiO₂", "stack": "amorphous ZrO₂ on amorphous SiO₂", "series": ["the step X–Y + H₂ → X–H + H–Y (X and Y are the bond's own atoms), at the bonds of one interface in a stack of amorphous ZrO₂ on amorphous SiO₂, at interface 1, amorphous ZrO₂ under amorphous SiO₂"], "model": "The clean cell has 225 atoms and is 11.0 × 11.0 Å in the plane. It repeats 12 Å of amorphous ZrO₂ and 12 Å of amorphous SiO₂, with no vacuum. The periodic stack has 12 Å of amorphous ZrO₂ and 12 Å of amorphous SiO₂, with two abrupt interfaces and no hydrogen. Both glasses were melted and quenched together, with walls to keep their cations from mixing, on the learned potential NEP89, and then annealed on the learned potential PET-MAD, while a restraint kept the layers from polarising along the normal. This one was chosen from 12 that r²SCAN relaxed, by their energies, gaps, built-in fields and odd coordinations. It was made with Hf, of which Zr then replaced all. r²SCAN aged it by keeping whichever of 483 local disturbances lowered it, and relaxed its atoms and its period at a fixed area. It is one model of many possible local structures.", "method": "Plane-wave PAW DFT in our DFT code, with waves that fade out about a cutoff of 510 eV and end at 561, the one k-point (¼, ¼, ¼) and 0.01 eV of Gaussian smearing. A model of springs sketched routes for this step, with its possible partners and the sides from which they meet. A learned potential followed those, and proposed 2 routes. The meta-GGA r²SCAN took a single point at each one's top, and relaxed the ends of each, with all atoms free in a fixed lattice. It ran a climbing-image nudged elastic band of five inner images on 1 of them. The screened hybrid HSE06 then relaxed that route's ends and band again. The values in the double range-separated hybrid HISS are single points on HSE06's structures. The values in r²SCAN+rVV10 and the GGA RPBE are single points on r²SCAN's structures. The periodic images of each stage's fitted dipole are removed by this study's own model of layered dielectrics. Every functional's start, top and end were solved with a search for lower electronic states. This is one step at one site of one model, and another mechanism can be lower. The energies have no vibrations, tunnelling or temperature.", "known_errors": "Against 10 measured activation energies of H₂'s reaction with dangling bonds and of the H's loss, with zero-point terms, HSE06 was 0.35 eV off on average (16% of their size). That missed our marks, but beat predicting no change between like cases. The others' mean misses were: HISS 0.36 eV (17%), r²SCAN 0.39 eV (18%). At the Si and Ge of a channel, its barriers counted from H₂ in the gas were on average 0.33 eV too low (21%), and its energies to free an H atom 0.48 eV too high (18%). Some of the measured barriers count from H₂ dissolved in the oxide, which could move that first error by 0.1 eV (6%) either way. Those are all in Si, SiGe, SiC or SiO₂, and no other material's, passivant's or step's energy was checked. In 162 cases drawn at random, a wider search from another seed found a top over 0.1 eV lower in r²SCAN for 11, by up to 1.05 eV (65% of its barrier). In 124 cases, VASP's r²SCAN barrier on the same structures differed by 0.01 eV on average (0.9%).", "notes": ["In r²SCAN another route's end, with the products placed otherwise, lies 1.07 eV under this one's, so the barrier from there is that much higher."], "conventions": "The reaction energy is the end's less the start's. Each is this route's own local minimum, with the reactants or the products side by side, and their lowest form can lie well under it. Atoms keep their numbers in the clean stack, but for added ones and the site's own H, which follow those, and z runs across the layers. Each near atom is given in one periodic image, so a bond may cross the cell's edge. An IAO charge is an atom's charge in our DFT code's intrinsic atomic orbitals.", "bonds_in_HSE06": {"broken": ["O83–Si134", "H226–H227"], "formed": ["O83–H227", "Si134–H226"]}, "barrier_eV": {"HSE06": 3.99, "HISS": 4.17, "r²SCAN": 3.98, "r²SCAN+rVV10": 3.95, "RPBE": 3.87}, "reverse_barrier_eV": {"HSE06": 1.09, "HISS": 1.15, "r²SCAN": 1.01, "r²SCAN+rVV10": 0.99, "RPBE": 1.09}, "reaction_energy_eV": {"HSE06": 2.9, "HISS": 3.02, "r²SCAN": 2.97, "r²SCAN+rVV10": 2.96, "RPBE": 2.78}, "eV over the neutral site alone and H₂ in the gas": {"start": {"HSE06": 0.08, "HISS": 0.06, "r²SCAN": -0.01, "r²SCAN+rVV10": -0.12, "RPBE": 0.28}, "top": {"HSE06": 4.08, "HISS": 4.23, "r²SCAN": 3.97, "r²SCAN+rVV10": 3.83, "RPBE": 4.15}, "end": {"HSE06": 2.98, "HISS": 3.08, "r²SCAN": 2.96, "r²SCAN+rVV10": 2.84, "RPBE": 3.06}}, "agreement_of_the_functionals": {"spread_of_the_barrier": "0.30 eV, or 8% of HSE06's barrier", "all_give_the_reaction_energy_one_sign": true}, "paths": {"HSE06": {"distance_along_it_angstrom": [0.0, 1.05, 2.17, 4.21, 6.07, 7.81, 9.47], "uncorrected_energy_eV": [0.0, 0.0, 0.03, 1.1, 3.99, 3.4, 2.9], "lengths_angstrom": {"O83–Si134": [1.66, 1.66, 1.66, 1.68, 2.47, 3.01, 2.98], "O83–H227": [3.18, 3.91, 3.0, 1.96, 1.41, 0.97, 0.97], "Si134–H226": [4.52, 3.93, 4.2, 2.83, 1.7, 1.45, 1.43], "H226–H227": [0.74, 0.74, 0.74, 0.73, 0.82, 1.37, 2.23]}}, "r²SCAN": {"distance_along_it_angstrom": [0.0, 0.4, 2.48, 4.55, 5.89, 7.48, 8.93], "uncorrected_energy_eV": [0.0, 0.02, 0.82, 3.98, 3.46, 3.02, 2.97], "lengths_angstrom": {"O83–Si134": [1.66, 1.66, 1.68, 2.47, 2.92, 2.88, 3.02], "O83–H227": [3.17, 3.05, 2.25, 1.43, 1.01, 0.97, 0.97], "Si134–H226": [4.51, 4.28, 2.81, 1.71, 1.47, 1.43, 1.44], "H226–H227": [0.74, 0.74, 0.73, 0.82, 1.18, 2.25, 2.22]}}}, "hydrogen's_vibrations_in_r²SCAN": {"moving_atoms_with_all_others_held": ["H226", "H227"], "harmonic_modes_per_cm": {"start": [194, 246, 290, 312, 373, 4394], "top": ["223i", 472, 946, 1239, 1401, 3286], "end": [670, 885, 959, 1056, 2422, 3577], "H₂ in the gas": [4437]}, "zero_point_energy_to_add_eV": {"barrier": {"H": 0.095, "D": 0.067}, "top_over_H₂_in_the_gas": {"H": 0.18, "D": 0.13}, "reverse_barrier": {"H": -0.138, "D": -0.098}, "reaction_energy": {"H": 0.233, "D": 0.165}}}, "rates": {"about": "Estimates as (kT/h) exp(−barrier/kT), with any zero-point term above, and with no entropy or tunnelling. They are for atoms that already lie as at that end, so the supply of a reactant isn't in them. A barrier under 0.15 eV has none, nor has a path with no top between its ends, or an end that is held or that lies over a dip. The isotope ratio is from the harmonic partition functions of the modes above. An error of 0.1 eV is a factor of 18 at 125 °C, and of 6 at 400 °C.", "forward at 125 °C": {"log10_per_second": {"HSE06": -38.8, "HISS": -41.1, "r²SCAN": -38.7, "r²SCAN+rVV10": -38.3, "RPBE": -37.3}, "spread_in_decades": 3.8, "rate_over_that_with_D_for_every_moving_H": 1.0}, "forward at 400 °C": {"log10_per_second": {"HSE06": -17.4, "HISS": -18.8, "r²SCAN": -17.4, "r²SCAN+rVV10": -17.1, "RPBE": -16.5}, "spread_in_decades": 2.3, "rate_over_that_with_D_for_every_moving_H": 1.4}, "reverse at 125 °C": {"log10_per_second": {"HSE06": 0.9, "HISS": 0.1, "r²SCAN": 1.9, "r²SCAN+rVV10": 2.1, "RPBE": 0.9}, "spread_in_decades": 2.0, "rate_over_that_with_D_for_every_moving_H": 3.3}, "reverse at 400 °C": {"log10_per_second": {"HSE06": 6.0, "HISS": 5.6, "r²SCAN": 6.6, "r²SCAN+rVV10": 6.8, "RPBE": 6.0}, "spread_in_decades": 1.2, "rate_over_that_with_D_for_every_moving_H": 2.1}}, "electrons_in_HSE06": {"gap of amorphous ZrO₂, eV": 5.06, "start": {"iao_charges": {"H226": 0.03, "H227": -0.03, "O83": -0.9, "Si134": 1.81}}, "top": {"iao_charges": {"H226": -0.02, "H227": 0.16, "O83": -0.89, "Si134": 1.76}}, "end": {"iao_charges": {"H226": -0.2, "H227": 0.41, "O83": -0.81, "Si134": 1.56}, "localised orbitals over the valence edge of amorphous ZrO₂": [{"eV": -0.07, "spin": "both", "filling": 1.0, "largest_shares": {"H226": 0.25, "O196": 0.12, "O83": 0.1, "O161": 0.09}}]}}, "ends_in_HSE06": {"start": [{"atom": "H226", "bonds_angstrom": {"H227": 0.744}}, {"atom": "H227", "bonds_angstrom": {"H226": 0.744}}, {"atom": "O83", "bonds_angstrom": {"Si131": 1.65, "Si134": 1.66, "Zr23": 2.356}, "bond_angles_degrees": [114.2, 120.4, 125.4]}, {"atom": "Si134", "bonds_angstrom": {"O95": 1.602, "O58": 1.61, "O196": 1.618, "O83": 1.66}, "bond_angles_degrees": [102.5, 105.2, 105.3, 109.9, 110.8, 121.5]}], "end": [{"atom": "H226", "bonds_angstrom": {"Si134": 1.432}}, {"atom": "H227", "bonds_angstrom": {"O83": 0.966}}, {"atom": "O83", "bonds_angstrom": {"H227": 0.966, "Si131": 1.657, "Zr23": 2.369}, "bond_angles_degrees": [98.7, 116.7, 135.5]}, {"atom": "Si134", "bonds_angstrom": {"H226": 1.432, "O58": 1.625, "O196": 1.627, "O95": 1.641}, "bond_angles_degrees": [97.3, 105.9, 107.0, 107.9, 112.7, 124.5]}]}, "near_atoms_in_HSE06_angstrom": {"start": {"H227": [2.09, 1.37, -0.2], "H226": [2.55, 1.87, 0.1], "O83": [-0.33, -0.68, -0.5], "Si134": [-1.42, -0.22, 0.66], "O76": [1.87, -1.13, 0.8], "Si131": [0.79, -1.85, -0.17], "O161": [-0.28, 1.99, -1.34], "O58": [-2.38, 0.85, -0.07], "O196": [-0.54, 0.49, 1.82], "Zr23": [-0.53, 0.48, -2.54], "O95": [-2.23, -1.58, 0.93], "O192": [-0.14, 3.01, 1.09], "O61": [0.1, -3.04, 0.67], "Si126": [-0.56, 3.29, -0.44], "Si155": [0.05, 1.96, 2.28], "O47": [1.48, 0.39, -2.86], "O180": [-2.47, -0.55, -2.21], "O71": [1.35, -2.25, -1.61], "Si153": [-3.4, 0.42, -1.29], "O200": [1.58, 2.02, 2.83], "O193": [-0.66, -1.28, -3.73], "Si125": [-3.27, -2.84, 0.9], "O116": [4.37, -0.22, 1.42], "O51": [-4.22, 0.41, 2.11], "O46": [-4.1, -2.99, -0.47], "O210": [3.3, 3.08, -2.49], "O44": [3.73, 3.98, 0.26], "O206": [5.41, 1.98, 0.52]}, "top, those over 0.1 Å from the start": {"H227": [0.0, 0.0, 0.0], "H226": [0.09, 0.48, 0.66], "O83": [-0.26, -0.98, -0.97], "Si134": [-1.49, -0.06, 0.96], "O76": [1.81, -1.22, 0.58], "Si131": [0.82, -2.06, -0.43], "O161": [-0.22, 1.89, -1.28], "O196": [-0.97, 0.67, 2.3], "O95": [-2.06, -1.55, 0.99], "O192": [-0.28, 2.96, 1.16], "O61": [0.12, -3.18, 0.5], "Si155": [-0.14, 2.12, 2.51], "O71": [1.58, -2.56, -1.75], "O200": [1.43, 2.09, 2.93], "Si125": [-3.18, -2.79, 0.87], "O46": [-3.99, -2.93, -0.51]}, "end, those over 0.1 Å from the start": {"H227": [-1.15, -1.72, -1.09], "H226": [-0.23, -0.11, 0.14], "O83": [-0.23, -1.58, -1.36], "Si134": [-1.44, -0.06, 0.9], "O76": [1.75, -1.11, 0.58], "Si131": [0.94, -2.19, -0.36], "O161": [-0.31, 1.87, -1.31], "O58": [-2.46, 0.92, 0.1], "O196": [-0.82, 0.63, 2.23], "O95": [-2.12, -1.56, 0.85], "O192": [-0.23, 2.96, 1.13], "O61": [0.17, -3.21, 0.62], "Si126": [-0.59, 3.2, -0.43], "Si155": [-0.06, 2.07, 2.45], "O180": [-2.42, -0.54, -2.1], "O71": [1.95, -2.69, -1.48], "Si153": [-3.37, 0.42, -1.18], "O200": [1.51, 2.12, 2.89], "O193": [-0.7, -1.26, -3.9], "O51": [-4.3, 0.39, 2.18]}}, "run_times": ["r²SCAN relaxation in our DFT code (225 atoms): 62 s on 16 vCPUs (AMD EPYC).", "r²SCAN single point with a search for lower states in our DFT code, 4 runs (225 to 227 atoms): 164 to 461 s each on 16 vCPUs (AMD EPYC, AMD EPYC 9755, Intel Xeon).", "sketches of the reaction's routes from a model of springs: 3 s on 2 vCPUs (Intel Xeon).", "searches for saddles and their ends with a learned potential, and not DFT (227 atoms): 135 s on one shared H100.", "r²SCAN single point in our DFT code, 2 runs (227 atoms): 101 to 240 s each on 16 vCPUs (AMD EPYC, Intel Xeon).", "r²SCAN relaxation of a reaction's end in our DFT code, 4 runs (227 atoms): 155 to 210 s each on 16 vCPUs (AMD EPYC, Intel Xeon).", "r²SCAN elastic band in our DFT code (227 atoms): 2,774 s on 16 vCPUs (Intel Xeon).", "HSE06 relaxation in our DFT code (225 atoms): 460 s on 16 vCPUs (AMD EPYC).", "HSE06 single point with a search for lower states in our DFT code (225 atoms): 636 s on 32 vCPUs (AMD EPYC).", "HSE06 relaxation of a reaction's end in our DFT code, 2 runs (227 atoms): 21 to 26 s each on one H100.", "HSE06 elastic band in our DFT code (227 atoms): 166 s on one H100.", "HSE06 single point with a search for lower states in our DFT code, 3 runs (227 atoms): 39 to 42 s each on one H100.", "HISS single point with a search for lower states in our DFT code, 3 runs (227 atoms): 58 to 59 s each on one H100.", "HISS single point with a search for lower states in our DFT code (225 atoms): 663 s on 32 vCPUs (AMD EPYC).", "RPBE single point with a search for lower states in our DFT code, 4 runs (225 to 227 atoms): 95 to 185 s each on 16 vCPUs (AMD EPYC, Intel Xeon).", "r²SCAN+rVV10 single point with a search for lower states in our DFT code, 4 runs (225 to 227 atoms): 104 to 375 s each on 16 vCPUs (AMD EPYC, Intel Xeon).", "r²SCAN displacements of hydrogen in our DFT code, 3 runs (227 atoms): 293 to 514 s each on 16 vCPUs (AMD EPYC, Intel Xeon)."]}